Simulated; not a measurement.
{"formula": "Sc8InAl2", "space_group": "Immm", "property": "magnetic moments under pressure", "method": {"name": "r²SCAN, from cells of slightly less and more volume with the shape and atoms relaxed, at 0 K", "program": "dft", "known_error": "In our tests of r²SCAN on three strongly magnetic metals, the net moment's fall with pressure was within 12% of the measured one in two of them, but three times too small in YFe₂, and in 29 crystals whose d ln m/d ln V was 1 or more, another meta-GGA found no magnetic order in half, and typically differed by a factor of two in the rest."}, "notes": ["The remaining notes are on the crystal's structure and ground state.", "r²SCAN can give a metal moments that are too large, or that the real one lacks, and can choose the wrong order."], "caution": "Some of these results are doubtful; see the notes after them.", "values": {"log_moment_slope_with_log_volume": 0.34, "hydrostatic_bulk_modulus_GPa": 65.1}, "structure": {"cell": {"a": 4.708, "b": 7.562, "c": 14.042}, "sites": [["Sc", "4g", 0, 0.3011, 0], ["Sc", "4i", 0, 0, 0.1514], ["Sc", "8l", 0, 0.2155, 0.3429], ["In", "2b", 0, 0.5, 0.5], ["Al", "4j", 0.5, 0, 0.3078]], "relaxed_in": "r²SCAN", "starting_structure": "a calculated one from the Alexandria database"}, "ground_state": {"method": "r²SCAN", "program": "dft", "energy_above_hull_meV_per_atom": 80, "magnetic_order": "antiferromagnetic"}, "notes_on_the_results": {"notes": ["With 2% less and more volume (steps of 0.02 in ln V), and the shape and atoms relaxed, in the same magnetic order, the pressure changes by +1.35 and −1.25 GPa, which is a bulk modulus of 65.1 GPa. Each 1% of volume changes a by 0.30%, b by 0.35% and c by 0.35%.", "The integral of the spin density's size, which is 0.45 μB per atom, changes by −0.69% when squeezed and by +0.66% when stretched, so d ln m/d ln V is 0.34.", "Its elastic constants didn't settle whether the structure is mechanically stable, and these results are for it with its symmetry kept."]}, "run_times": {"this_property": ["r²SCAN relaxation in a fixed cell, 6 runs (22 atoms, 192 k-points, spin-polarised): from 37 s (1 step) to 90 s (3 steps) on 16 vCPUs, summing to 6.0 min."]}}